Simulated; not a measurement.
{"formula": "LaAu2Al5", "space_group": "Immm", "property": "electric field gradients and quadrupole couplings", "method": {"name": "r²SCAN", "program": "dft", "known_error": "These runs use's own PAW data, which differ from the ground state's."}, "notes": ["The gradients are for atoms at rest. Vzz is the tensor's principal value of largest size. A coupling is the size of eQVzz/h, for the isotope's tabulated quadrupole moment Q (Stone, IAEA, INDC(NDS)-0833, 2021). A site's number counts its element's sites in the structure's order.", "Spin–orbit coupling is left out, which can move the gradients at and beside Au. In our tests it moved some heavy elements' by next to nothing, and Bi's in Bi₂Se₃ by over half."], "caution": "Some of these results are doubtful; see the notes after them.", "values": {"sites": {"La": {"Vzz_1e21_V_per_m2": 11.6, "asymmetry": 0.25, "isotope": "139La", "quadrupole_coupling_size_MHz": 57.9, "highest_NQR_line_MHz": 12.3}, "Au": {"Vzz_1e21_V_per_m2": -1.2, "asymmetry": 0.44, "Vzz_axis": "along c (towards a neighbouring Al)", "isotope": "197Au", "quadrupole_coupling_size_MHz": 15.9, "highest_NQR_line_MHz": 8.2}, "Al1": {"Vzz_1e21_V_per_m2": -2.47, "asymmetry": 0.29, "isotope": "27Al", "quadrupole_coupling_size_MHz": 8.76, "highest_NQR_line_MHz": 2.58}, "Al2": {"Vzz_1e21_V_per_m2": -1.72, "asymmetry": 0.11, "isotope": "27Al", "quadrupole_coupling_size_MHz": 6.11, "highest_NQR_line_MHz": 1.83}}}, "structure": {"cell": {"a": 4.19, "b": 7.347, "c": 10.02}, "sites": [["La", "2a", 0, 0, 0], ["Au", "4j", 0.5, 0, 0.2505], ["Al", "2d", 0.5, 0, 0.5], ["Al", "8l", 0, 0.186, 0.3578]], "relaxed_in": "r²SCAN", "starting_structure": "a calculated one from the Alexandria database"}, "ground_state": {"method": "r²SCAN", "program": "dft", "energy_above_hull_meV_per_atom": 68, "magnetic_order": "none"}, "notes_on_the_results": {"notes": ["At Au, a coarser mesh of k-points changes the gradient by 11%.", "By Löwdin's projections in the DFT code, Au's d orbitals hold 9.51 electrons, and dxy + dx²−y² − (dxz + dyz)/2 − dz² is +0.01, with z along the axis of Vzz. These counts move charge from anions to cations, so they compare only between sites with like neighbours, and to about 0.03 electron. A positive imbalance makes Vzz more positive, but uneven p orbitals, which aren't counted, often outweigh it.", "The gradient at Au is less sure than the known error says. Those of linear gold(I) were 11 to 38% too small, and those of square-planar gold(III) up to 1.9 mm/s off, most of all where the measured one is near zero.", "At La, Al1 and Al2, a coarser mesh of k-points may change the gradient by up to a quarter, or by 0.04 × 10²¹ V/m² where it is small."]}, "run_times": {"this_property": ["r²SCAN single point with electric field gradients (8 atoms, 2,560 k-points): 62 s on 4 vCPUs (Intel Xeon).", "r²SCAN single point with electric field gradients on a coarser k-mesh as a check (8 atoms, 1,215 k-points): 54 s on 4 vCPUs (Intel Xeon).", "r²SCAN single point (8 atoms, 576 k-points): 19 s on 4 vCPUs (AMD EPYC).", "Together these used 9.0 vCPU-minutes."]}}